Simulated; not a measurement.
{"material": "amorphous Ta₀.₆Dy₀.₄O₂.₁ on 4H-SiC", "family": "amorphous insulators on GaN and silicon carbide", "design": {"channel": "4H-SiC", "host": "Ta", "guest": "Dy", "share": 0.4, "nitrogen": 0}, "what": "one periodic stack of amorphous Ta₀.₆Dy₀.₄O₂.₁ and 4H-SiC(0001), with two interfaces", "formula": "Dy12Ta18C120H24O75Si120", "method": "Quenched from the melt with the learned potential PET-MAD, and partly relaxed in r²SCAN (our DFT code) with the channel's inner planes held. The barriers use this stack's line-up, HSE06 edges for the channel, and dielectric-dependent PBE0 edges for the vibrating glass. The channel is two mirrored halves, whose backs are capped with hydrogen and face each other across a gap.", "check_against_measurements": {"summary": "Barriers for holes were compared with 18 photoemission values from three groups, mostly of simple oxides on GaN. A change of insulator within one group's values was 0.63 eV off, against 1.03 eV for predicting no change, but among the metal oxides alone it was hardly better than predicting no change. Barriers for electrons failed the same check (1.6 eV off, no better than no change), and oxynitrides, the interface's own dipole and the other properties are unchecked.", "properties": {"barrier for holes": {"bar": "missed, with an error in a change of 0.63 eV, where 0.5 was allowed and predicting no change gives 1.03", "least_change_taken_as_resolved": "0.65 eV"}}, "failed": {"barrier for electrons": "an error in a change of 1.63 eV, against a bar of 0.50 and 1.60 for predicting no change"}}, "known_limit": "Against 12 measured cases on GaN and SiC, ten of this method's conduction edges were within about 0.8 eV, as often high as low. MgO's was about 3 eV too low, and that of an oxide of Al and Ti 1.5 eV too high. So a change in the barrier for electrons between insulators was no better than predicting none. Where our DFT code holds a lanthanide's 4f shell in the core, it uses pslibrary's PAW files with an added f projector. That projector was set by agreement with VASP, so a repeat in VASP isn't wholly independent.", "caveats": ["The learned potential treated Dy as Y. DFT has Dy with its 4f shell in the core, so the edges leave out any 4f levels.", "By our own rule, a cell is partly crystallised if its cations' strongest Bragg peak is over half a perfect crystal's. Glassy ones have 0.15 to 0.4 of it, and some lie between.", "The hybrid's gaps of these glasses can miss those of real films by about 2 eV either way. Silica's is 9.9 eV against a measured 8.9 (Afanas'ev and Stesmans, 2000), and MgO's barriers on GaN are 2.3 eV for holes and 0.1 for electrons, against a measured 1.2 and 2.8 (Supardan and colleagues, 2019)."], "quench_ps": 13.8, "partly_crystallised": false, "strongest_bragg_peak_of_the_cations": 0.406, "barriers_ev": {"electrons": 0.444, "holes": 2.374}, "r2scan_gap_at_one_k_point_ev": 2.691, "largest_force_left_ev_angstrom": 0.101, "structure_from_learned_potential": {"lattice_angstrom": [[9.228, 5.328, 0.0], [-9.228, 5.328, 0.0], [0.0, 0.0, 44.694]], "sites_fractional": [["Si", 0.9986, 0.5024, 0.6127], ["Si", 0.1665, 0.8349, 0.6134], ["Si", 0.0001, 0.9999, 0.6134], ["Si", 0.166, 0.3338, 0.6121], ["Si", 0.333, 0.6696, 0.6133], ["Si", 0.3323, 0.1667, 0.612], ["Si", 0.5023, 0.5051, 0.6139], ["Si", 0.6633, 0.8367, 0.6156], ["Si", 0.4988, 0.005, 0.6129], ["Si", 0.6669, 0.3369, 0.6114], ["Si", 0.8303, 0.6686, 0.6144], ["Si", 0.833, 0.1697, 0.6131], ["C", 0.1665, 0.6671, 0.5993], ["C", 0.3323, 0.0009, 0.5982], ["C", 0.1661, 0.1677, 0.5989], ["C", 0.334, 0.5021, 0.5998], ["C", 0.4995, 0.8369, 0.5999], ["C", 0.4996, 0.3371, 0.5991], ["C", 0.6662, 0.6719, 0.5998], ["C", 0.8311, 0.0011, 0.6004], ["C", 0.6672, 0.1695, 0.5986], ["C", 0.8329, 0.5037, 0.5988], ["C", 0.998, 0.8325, 0.5993], ["C", 0.9997, 0.335, 0.599], ["Si", 0.1666, 0.6667, 0.557], ["Si", 0.333, 0.9998, 0.5566], ["Si", 0.1664, 0.1665, 0.5567], ["Si", 0.3337, 0.5005, 0.5571], ["Si", 0.5001, 0.834, 0.5573], ["Si", 0.5, 0.3343, 0.5568], ["Si", 0.6669, 0.6681, 0.5574], ["Si", 0.8323, 0.9996, 0.5575], ["Si", 0.6668, 0.1669, 0.5566], ["Si", 0.8334, 0.5012, 0.5567], ["Si", 0.9993, 0.8327, 0.5572], ["Si", 0.9998, 0.3335, 0.5567], ["C", 0.1667, 0.5, 0.5428], ["C", 0.3333, 0.8333, 0.5428], ["C", 0.1667, 1.0, 0.5428], ["C", 0.3333, 0.3333, 0.5428], ["C", 0.5, 0.6667, 0.5428], ["C", 0.5, 0.1667, 0.5428], ["C", 0.6667, 0.5, 0.5428], ["C", 0.8333, 0.8333, 0.5428], ["C", 0.6667, 1.0, 0.5428], ["C", 0.8333, 0.3333, 0.5428], ["C", 0.0, 0.6667, 0.5428], ["C", 0.0, 0.1667, 0.5428], ["Si", 0.1667, 0.5, 0.5005], ["Si", 0.3333, 0.8333, 0.5005], ["Si", 0.1667, 1.0, 0.5005], ["Si", 0.3333, 0.3333, 0.5005], ["Si", 0.5, 0.6667, 0.5005], ["Si", 0.5, 0.1667, 0.5005], ["Si", 0.6667, 0.5, 0.5005], ["Si", 0.8333, 0.8333, 0.5005], ["Si", 0.6667, 1.0, 0.5005], ["Si", 0.8333, 0.3333, 0.5005], ["Si", 0.0, 0.6667, 0.5005], ["Si", 0.0, 0.1667, 0.5005], ["C", 0.1667, 0.6667, 0.4864], ["C", 0.3333, 0.0, 0.4864], ["C", 0.1667, 0.1667, 0.4864], ["C", 0.3333, 0.5, 0.4864], ["C", 0.5, 0.8333, 0.4864], ["C", 0.5, 0.3333, 0.4864], ["C", 0.6667, 0.6667, 0.4864], ["C", 0.8333, 0.0, 0.4864], ["C", 0.6667, 0.1667, 0.4864], ["C", 0.8333, 0.5, 0.4864], ["C", 0.0, 0.8333, 0.4864], ["C", 0.0, 0.3333, 0.4864], ["Si", 0.1667, 0.6667, 0.4441], ["Si", 0.3333, 0.0, 0.4441], ["Si", 0.1667, 0.1667, 0.4441], ["Si", 0.3333, 0.5, 0.4441], ["Si", 0.5, 0.8333, 0.4441], ["Si", 0.5, 0.3333, 0.4441], ["Si", 0.6667, 0.6667, 0.4441], ["Si", 0.8333, 0.0, 0.4441], ["Si", 0.6667, 0.1667, 0.4441], ["Si", 0.8333, 0.5, 0.4441], ["Si", 0.0, 0.8333, 0.4441], ["Si", 0.0, 0.3333, 0.4441], ["C", 1.0, 0.5, 0.4302], ["C", 0.1667, 0.8333, 0.4302], ["C", 0.0, 0.0, 0.4302], ["C", 0.1667, 0.3333, 0.4302], ["C", 0.3333, 0.6667, 0.4302], ["C", 0.3333, 0.1667, 0.4302], ["C", 0.5, 0.5, 0.4302], ["C", 0.6667, 0.8333, 0.4302], ["C", 0.5, 1.0, 0.4302], ["C", 0.6667, 0.3333, 0.4302], ["C", 0.8333, 0.6667, 0.4302], ["C", 0.8333, 0.1667, 0.4302], ["Si", 1.0, 0.5, 0.3878], ["Si", 0.1667, 0.8333, 0.3878], ["Si", 0.0, 0.0, 0.3878], ["Si", 0.1667, 0.3333, 0.3878], ["Si", 0.3333, 0.6667, 0.3878], ["Si", 0.3333, 0.1667, 0.3878], ["Si", 0.5, 0.5, 0.3878], ["Si", 0.6667, 0.8333, 0.3878], ["Si", 0.5, 1.0, 0.3878], ["Si", 0.6667, 0.3333, 0.3878], ["Si", 0.8333, 0.6667, 0.3878], ["Si", 0.8333, 0.1667, 0.3878], ["C", 0.1667, 0.6667, 0.3737], ["C", 0.3333, 0.0, 0.3737], ["C", 0.1667, 0.1667, 0.3737], ["C", 0.3333, 0.5, 0.3737], ["C", 0.5, 0.8333, 0.3737], ["C", 0.5, 0.3333, 0.3737], ["C", 0.6667, 0.6667, 0.3737], ["C", 0.8333, 0.0, 0.3737], ["C", 0.6667, 0.1667, 0.3737], ["C", 0.8333, 0.5, 0.3737], ["C", 0.0, 0.8333, 0.3737], ["C", 0.0, 0.3333, 0.3737], ["H", 0.1667, 0.6667, 0.3498], ["H", 0.3333, 0.0, 0.3498], ["H", 0.1667, 0.1667, 0.3498], ["H", 0.3333, 0.5, 0.3498], ["H", 0.5, 0.8333, 0.3498], ["H", 0.5, 0.3333, 0.3498], ["H", 0.6667, 0.6667, 0.3498], ["H", 0.8333, 0.0, 0.3498], ["H", 0.6667, 0.1667, 0.3498], ["H", 0.8333, 0.5, 0.3498], ["H", 0.0, 0.8333, 0.3498], ["H", 0.0, 0.3333, 0.3498], ["Si", 0.006, 0.5043, 0.9995], ["Si", 0.1669, 0.8369, 0.0004], ["Si", 0.0, 0.0008, 0.0001], ["Si", 0.165, 0.3342, 0.0002], ["Si", 0.336, 0.6711, 0.9993], ["Si", 0.3326, 0.1725, 0.9992], ["Si", 0.4987, 0.5012, 0.0005], ["Si", 0.6669, 0.8327, 0.0012], ["Si", 0.5029, 0.0038, 0.0017], ["Si", 0.6612, 0.3318, 0.0002], ["Si", 0.8372, 0.6698, 0.9991], ["Si", 0.8324, 0.1698, 0.0006], ["C", 0.1701, 0.671, 0.0139], ["C", 0.335, 0.005, 0.0133], ["C", 0.1658, 0.1681, 0.014], ["C", 0.3323, 0.5026, 0.0138], ["C", 0.5007, 0.8356, 0.0146], ["C", 0.4982, 0.3354, 0.0146], ["C", 0.6684, 0.6662, 0.0136], ["C", 0.8334, 0.0015, 0.0141], ["C", 0.6662, 0.1691, 0.0149], ["C", 0.8339, 0.5003, 0.0127], ["C", 0.0001, 0.8349, 0.0146], ["C", 0.0008, 0.3359, 0.0142], ["Si", 0.1673, 0.6673, 0.0562], ["Si", 0.3336, 0.0011, 0.0561], ["Si", 0.1666, 0.1669, 0.0562], ["Si", 0.3329, 0.5005, 0.0562], ["Si", 0.4998, 0.8336, 0.0566], ["Si", 0.4995, 0.3336, 0.0565], ["Si", 0.6673, 0.6663, 0.0562], ["Si", 0.8336, 0.0003, 0.0563], ["Si", 0.6666, 0.1671, 0.0568], ["Si", 0.8335, 0.5001, 0.0557], ["Si", 0.9997, 0.8334, 0.0564], ["Si", 0.0003, 0.3339, 0.0563], ["C", 0.1667, 0.5, 0.0703], ["C", 0.3333, 0.8333, 0.0703], ["C", 0.1667, 1.0, 0.0703], ["C", 0.3333, 0.3333, 0.0703], ["C", 0.5, 0.6667, 0.0703], ["C", 0.5, 0.1667, 0.0703], ["C", 0.6667, 0.5, 0.0703], ["C", 0.8333, 0.8333, 0.0703], ["C", 0.6667, 1.0, 0.0703], ["C", 0.8333, 0.3333, 0.0703], ["C", 0.0, 0.6667, 0.0703], ["C", 0.0, 0.1667, 0.0703], ["Si", 0.1667, 0.5, 0.1127], ["Si", 0.3333, 0.8333, 0.1127], ["Si", 0.1667, 1.0, 0.1127], ["Si", 0.3333, 0.3333, 0.1127], ["Si", 0.5, 0.6667, 0.1127], ["Si", 0.5, 0.1667, 0.1127], ["Si", 0.6667, 0.5, 0.1127], ["Si", 0.8333, 0.8333, 0.1127], ["Si", 0.6667, 1.0, 0.1127], ["Si", 0.8333, 0.3333, 0.1127], ["Si", 0.0, 0.6667, 0.1127], ["Si", 0.0, 0.1667, 0.1127], ["C", 0.1667, 0.6667, 0.1268], ["C", 0.3333, 0.0, 0.1268], ["C", 0.1667, 0.1667, 0.1268], ["C", 0.3333, 0.5, 0.1268], ["C", 0.5, 0.8333, 0.1268], ["C", 0.5, 0.3333, 0.1268], ["C", 0.6667, 0.6667, 0.1268], ["C", 0.8333, 0.0, 0.1268], ["C", 0.6667, 0.1667, 0.1268], ["C", 0.8333, 0.5, 0.1268], ["C", 0.0, 0.8333, 0.1268], ["C", 0.0, 0.3333, 0.1268], ["Si", 0.1667, 0.6667, 0.169], ["Si", 0.3333, 0.0, 0.169], ["Si", 0.1667, 0.1667, 0.169], ["Si", 0.3333, 0.5, 0.169], ["Si", 0.5, 0.8333, 0.169], ["Si", 0.5, 0.3333, 0.169], ["Si", 0.6667, 0.6667, 0.169], ["Si", 0.8333, 0.0, 0.169], ["Si", 0.6667, 0.1667, 0.169], ["Si", 0.8333, 0.5, 0.169], ["Si", 0.0, 0.8333, 0.169], ["Si", 0.0, 0.3333, 0.169], ["C", 1.0, 0.5, 0.183], ["C", 0.1667, 0.8333, 0.183], ["C", 0.0, 0.0, 0.183], ["C", 0.1667, 0.3333, 0.183], ["C", 0.3333, 0.6667, 0.183], ["C", 0.3333, 0.1667, 0.183], ["C", 0.5, 0.5, 0.183], ["C", 0.6667, 0.8333, 0.183], ["C", 0.5, 1.0, 0.183], ["C", 0.6667, 0.3333, 0.183], ["C", 0.8333, 0.6667, 0.183], ["C", 0.8333, 0.1667, 0.183], ["Si", 1.0, 0.5, 0.2253], ["Si", 0.1667, 0.8333, 0.2253], ["Si", 0.0, 0.0, 0.2253], ["Si", 0.1667, 0.3333, 0.2253], ["Si", 0.3333, 0.6667, 0.2253], ["Si", 0.3333, 0.1667, 0.2253], ["Si", 0.5, 0.5, 0.2253], ["Si", 0.6667, 0.8333, 0.2253], ["Si", 0.5, 1.0, 0.2253], ["Si", 0.6667, 0.3333, 0.2253], ["Si", 0.8333, 0.6667, 0.2253], ["Si", 0.8333, 0.1667, 0.2253], ["C", 0.1667, 0.6667, 0.2395], ["C", 0.3333, 0.0, 0.2395], ["C", 0.1667, 0.1667, 0.2395], ["C", 0.3333, 0.5, 0.2395], ["C", 0.5, 0.8333, 0.2395], ["C", 0.5, 0.3333, 0.2395], ["C", 0.6667, 0.6667, 0.2395], ["C", 0.8333, 0.0, 0.2395], ["C", 0.6667, 0.1667, 0.2395], ["C", 0.8333, 0.5, 0.2395], ["C", 0.0, 0.8333, 0.2395], ["C", 0.0, 0.3333, 0.2395], ["H", 0.1667, 0.6667, 0.2634], ["H", 0.3333, 0.0, 0.2634], ["H", 0.1667, 0.1667, 0.2634], ["H", 0.3333, 0.5, 0.2634], ["H", 0.5, 0.8333, 0.2634], ["H", 0.5, 0.3333, 0.2634], ["H", 0.6667, 0.6667, 0.2634], ["H", 0.8333, 0.0, 0.2634], ["H", 0.6667, 0.1667, 0.2634], ["H", 0.8333, 0.5, 0.2634], ["H", 0.0, 0.8333, 0.2634], ["H", 0.0, 0.3333, 0.2634], ["Dy", 0.0265, 0.9094, 0.8083], ["O", 0.8158, 0.6582, 0.6513], ["O", 0.5608, 0.7501, 0.8477], ["O", 0.3409, 0.1625, 0.6483], ["O", 0.9696, 0.4891, 0.804], ["Dy", 0.8774, 0.9662, 0.687], ["O", 0.1974, 0.9912, 0.9144], ["O", 0.1596, 0.8436, 0.9642], ["O", 0.4365, 0.3186, 0.9111], ["Ta", 0.83, 0.3342, 0.676], ["O", 0.586, 0.6345, 0.784], ["O", 0.2893, 0.3396, 0.761], ["O", 0.9354, 0.2094, 0.7803], ["O", 0.8289, 0.1739, 0.9648], ["Ta", 0.7628, 0.0514, 0.766], ["O", 0.8549, 0.6777, 0.9621], ["O", 0.7671, 0.9592, 0.7313], ["O", 0.8062, 0.7719, 0.8328], ["O", 0.3336, 0.5154, 0.7002], ["O", 0.3885, 0.1124, 0.8744], ["O", 0.054, 0.7449, 0.8362], ["O", 0.0942, 0.1696, 0.705], ["O", 0.6686, 0.3376, 0.6485], ["Ta", 0.4637, 0.1429, 0.6768], ["O", 0.454, 0.1963, 0.7483], ["O", 0.9981, 0.994, 0.9634], ["O", 0.0035, 0.6782, 0.9144], ["O", 0.9851, 0.4944, 0.6493], ["Ta", 0.0408, 0.5966, 0.7642], ["Dy", 0.9307, 0.1265, 0.9306], ["Ta", 0.6539, 0.7835, 0.8093], ["Ta", 0.3338, 0.3745, 0.9357], ["O", 0.5117, 0.0054, 0.9635], ["Ta", 0.3069, 0.1772, 0.7753], ["O", 0.2123, 0.4603, 0.8192], ["Ta", 0.0217, 0.8423, 0.9344], ["O", 0.9632, 0.3746, 0.9097], ["O", 0.164, 0.3338, 0.6492], ["Dy", 0.0324, 0.7225, 0.685], ["O", 0.8733, 0.4383, 0.7468], ["Dy", 0.8316, 0.4627, 0.9369], ["O", 0.5011, 0.0251, 0.6493], ["Dy", 0.7721, 0.7292, 0.7458], ["O", 0.6722, 0.275, 0.8458], ["O", 0.1362, 0.4767, 0.7585], ["Dy", 0.4596, 0.1392, 0.9275], ["O", 0.663, 0.1472, 0.7558], ["Dy", 0.3535, 0.9119, 0.7419], ["O", 0.6335, 0.6774, 0.6995], ["Ta", 0.1407, 0.3431, 0.7847], ["Ta", 0.202, 0.1195, 0.8815], ["O", 0.685, 0.2758, 0.9049], ["O", 0.14, 0.7221, 0.7308], ["O", 0.8344, 0.9101, 0.7848], ["O", 0.4094, 0.188, 0.8105], ["Dy", 0.183, 0.6133, 0.9182], ["Ta", 0.6515, 0.5172, 0.6827], ["O", 0.0213, 0.514, 0.9633], ["Ta", 0.4937, 0.272, 0.8471], ["O", 0.1662, 0.3294, 0.9631], ["O", 0.4575, 0.8174, 0.7096], ["Dy", 0.8043, 0.5486, 0.8246], ["Ta", 0.525, 0.8622, 0.9394], ["O", 0.826, 0.5027, 0.6916], ["O", 0.9348, 0.4834, 0.858], ["O", 0.2297, 0.6215, 0.8661], ["O", 0.3499, 0.6867, 0.9623], ["O", 0.4801, 0.4922, 0.9639], ["O", 0.3362, 0.1897, 0.9627], ["O", 0.6798, 0.9503, 0.9126], ["O", 0.6056, 0.9232, 0.7923], ["O", 0.9079, 0.9011, 0.9111], ["O", 0.6446, 0.3197, 0.9639], ["O", 0.4978, 0.3324, 0.6909], ["O", 0.3778, 0.833, 0.9135], ["O", 0.3331, 0.0061, 0.7022], ["O", 0.0471, 0.0075, 0.8571], ["O", 0.9916, 0.3607, 0.6997], ["O", 0.1678, 0.8306, 0.6491], ["O", 0.5174, 0.5216, 0.6507], ["Ta", 0.4751, 0.7025, 0.6823], ["O", 0.6612, 0.4977, 0.7308], ["O", 0.345, 0.6745, 0.65], ["Ta", 0.8284, 0.2986, 0.8764], ["O", 0.139, 0.1557, 0.7994], ["O", 0.2023, 0.9776, 0.7696], ["O", 0.9253, 0.6931, 0.7779], ["Dy", 0.7927, 0.9067, 0.8727], ["Ta", 0.157, 0.3485, 0.6902], ["O", 0.2128, 0.7148, 0.793], ["O", 0.6595, 0.2091, 0.698], ["O", 0.65, 0.8377, 0.6531], ["Ta", 0.6667, 0.3415, 0.7515], ["O", 0.6507, 0.8225, 0.9651], ["O", 0.1502, 0.2199, 0.9097], ["O", 0.8554, 0.1387, 0.8707], ["O", 0.3073, 0.2881, 0.8564], ["O", 0.0005, 0.9983, 0.649], ["Dy", 0.3742, 0.5263, 0.859], ["O", 0.9266, 0.8186, 0.7093], ["Ta", 0.1247, 0.619, 0.8309], ["O", 0.8335, 0.1859, 0.6503], ["O", 0.3385, 0.5188, 0.9101], ["O", 0.5797, 0.4752, 0.8482], ["O", 0.6647, 0.4004, 0.789]]}, "structure_after_r2scan": {"lattice_angstrom": [[9.228, 5.328, 0.0], [-9.228, 5.328, 0.0], [0.0, 0.0, 44.694]], "sites_fractional": [["Si", 0.9988, 0.5001, 0.6127], ["Si", 0.1655, 0.8331, 0.6133], ["Si", 0.9998, 0.9994, 0.6131], ["Si", 0.1656, 0.3314, 0.6122], ["Si", 0.3329, 0.6674, 0.6133], ["Si", 0.3318, 0.1643, 0.6119], ["Si", 0.5024, 0.5028, 0.6138], ["Si", 0.6634, 0.8335, 0.6152], ["Si", 0.499, 0.003, 0.6124], ["Si", 0.6667, 0.335, 0.6115], ["Si", 0.831, 0.6671, 0.6143], ["Si", 0.8319, 0.1674, 0.612], ["C", 0.1664, 0.6656, 0.5994], ["C", 0.332, 0.999, 0.5982], ["C", 0.1665, 0.1665, 0.5988], ["C", 0.3338, 0.5001, 0.5999], ["C", 0.4993, 0.8349, 0.5999], ["C", 0.4993, 0.3348, 0.5993], ["C", 0.6663, 0.6693, 0.5997], ["C", 0.8305, 0.9993, 0.6], ["C", 0.6664, 0.1681, 0.5983], ["C", 0.833, 0.5019, 0.5989], ["C", 0.998, 0.8318, 0.5993], ["C", 1.0, 0.3335, 0.5989], ["Si", 0.1666, 0.6664, 0.5571], ["Si", 0.3328, 0.9994, 0.5566], ["Si", 0.1666, 0.1663, 0.5567], ["Si", 0.3336, 0.5, 0.5571], ["Si", 0.5001, 0.8336, 0.5572], ["Si", 0.4999, 0.3339, 0.5568], ["Si", 0.6669, 0.6676, 0.5573], ["Si", 0.8321, 0.9991, 0.5573], ["Si", 0.6665, 0.1668, 0.5564], ["Si", 0.8334, 0.5008, 0.5568], ["Si", 0.9992, 0.8325, 0.5572], ["Si", 0.0, 0.3333, 0.5567], ["C", 0.1667, 0.5, 0.5428], ["C", 0.3333, 0.8333, 0.5428], ["C", 0.1667, 1.0, 0.5428], ["C", 0.3333, 0.3333, 0.5428], ["C", 0.5, 0.6667, 0.5428], ["C", 0.5, 0.1667, 0.5428], ["C", 0.6667, 0.5, 0.5428], ["C", 0.8333, 0.8333, 0.5428], ["C", 0.6667, 1.0, 0.5428], ["C", 0.8333, 0.3333, 0.5428], ["C", 0.0, 0.6667, 0.5428], ["C", 0.0, 0.1667, 0.5428], ["Si", 0.1667, 0.5, 0.5005], ["Si", 0.3333, 0.8333, 0.5005], ["Si", 0.1667, 1.0, 0.5005], ["Si", 0.3333, 0.3333, 0.5005], ["Si", 0.5, 0.6667, 0.5005], ["Si", 0.5, 0.1667, 0.5005], ["Si", 0.6667, 0.5, 0.5005], ["Si", 0.8333, 0.8333, 0.5005], ["Si", 0.6667, 1.0, 0.5005], ["Si", 0.8333, 0.3333, 0.5005], ["Si", 0.0, 0.6667, 0.5005], ["Si", 0.0, 0.1667, 0.5005], ["C", 0.1667, 0.6667, 0.4864], ["C", 0.3333, 0.0, 0.4864], ["C", 0.1667, 0.1667, 0.4864], ["C", 0.3333, 0.5, 0.4864], ["C", 0.5, 0.8333, 0.4864], ["C", 0.5, 0.3333, 0.4864], ["C", 0.6667, 0.6667, 0.4864], ["C", 0.8333, 0.0, 0.4864], ["C", 0.6667, 0.1667, 0.4864], ["C", 0.8333, 0.5, 0.4864], ["C", 0.0, 0.8333, 0.4864], ["C", 0.0, 0.3333, 0.4864], ["Si", 0.1667, 0.6667, 0.4441], ["Si", 0.3333, 0.0, 0.4441], ["Si", 0.1667, 0.1667, 0.4441], ["Si", 0.3333, 0.5, 0.4441], ["Si", 0.5, 0.8333, 0.4441], ["Si", 0.5, 0.3333, 0.4441], ["Si", 0.6667, 0.6667, 0.4441], ["Si", 0.8333, 0.0, 0.4441], ["Si", 0.6667, 0.1667, 0.4441], ["Si", 0.8333, 0.5, 0.4441], ["Si", 0.0, 0.8333, 0.4441], ["Si", 0.0, 0.3333, 0.4441], ["C", 1.0, 0.5, 0.4302], ["C", 0.1667, 0.8333, 0.4302], ["C", 0.0, 0.0, 0.4302], ["C", 0.1667, 0.3333, 0.4302], ["C", 0.3333, 0.6667, 0.4302], ["C", 0.3333, 0.1667, 0.4302], ["C", 0.5, 0.5, 0.4302], ["C", 0.6667, 0.8333, 0.4302], ["C", 0.5, 1.0, 0.4302], ["C", 0.6667, 0.3333, 0.4302], ["C", 0.8333, 0.6667, 0.4302], ["C", 0.8333, 0.1667, 0.4302], ["Si", 1.0, 0.5, 0.3878], ["Si", 0.1667, 0.8333, 0.3878], ["Si", 0.0, 0.0, 0.3878], ["Si", 0.1667, 0.3333, 0.3878], ["Si", 0.3333, 0.6667, 0.3878], ["Si", 0.3333, 0.1667, 0.3878], ["Si", 0.5, 0.5, 0.3878], ["Si", 0.6667, 0.8333, 0.3878], ["Si", 0.5, 1.0, 0.3878], ["Si", 0.6667, 0.3333, 0.3878], ["Si", 0.8333, 0.6667, 0.3878], ["Si", 0.8333, 0.1667, 0.3878], ["C", 0.1667, 0.6667, 0.3737], ["C", 0.3333, 0.0, 0.3737], ["C", 0.1667, 0.1667, 0.3737], ["C", 0.3333, 0.5, 0.3737], ["C", 0.5, 0.8333, 0.3737], ["C", 0.5, 0.3333, 0.3737], ["C", 0.6667, 0.6667, 0.3737], ["C", 0.8333, 0.0, 0.3737], ["C", 0.6667, 0.1667, 0.3737], ["C", 0.8333, 0.5, 0.3737], ["C", 0.0, 0.8333, 0.3737], ["C", 0.0, 0.3333, 0.3737], ["H", 0.1667, 0.6667, 0.3498], ["H", 0.3333, 0.0, 0.3498], ["H", 0.1667, 0.1667, 0.3498], ["H", 0.3333, 0.5, 0.3498], ["H", 0.5, 0.8333, 0.3498], ["H", 0.5, 0.3333, 0.3498], ["H", 0.6667, 0.6667, 0.3498], ["H", 0.8333, 0.0, 0.3498], ["H", 0.6667, 0.1667, 0.3498], ["H", 0.8333, 0.5, 0.3498], ["H", 0.0, 0.8333, 0.3498], ["H", 0.0, 0.3333, 0.3498], ["Si", 0.0062, 0.5007, 0.9996], ["Si", 0.167, 0.8332, 0.0007], ["Si", 0.9998, 0.997, 0.0001], ["Si", 0.1645, 0.3306, 0.0001], ["Si", 0.3357, 0.667, 0.9997], ["Si", 0.3325, 0.1691, 0.9994], ["Si", 0.4983, 0.4982, 0.0005], ["Si", 0.6672, 0.8305, 0.0012], ["Si", 0.5032, 0.0004, 0.0014], ["Si", 0.6605, 0.3282, 0.0], ["Si", 0.8366, 0.6659, 0.9991], ["Si", 0.8327, 0.1669, 0.0001], ["C", 0.17, 0.668, 0.0139], ["C", 0.3353, 0.0019, 0.0131], ["C", 0.1656, 0.1649, 0.014], ["C", 0.3321, 0.4993, 0.0138], ["C", 0.5006, 0.8328, 0.0145], ["C", 0.4983, 0.3329, 0.0145], ["C", 0.6681, 0.6637, 0.0134], ["C", 0.8339, 0.9992, 0.0139], ["C", 0.6664, 0.166, 0.0146], ["C", 0.8337, 0.4971, 0.0126], ["C", 0.0, 0.8317, 0.0145], ["C", 0.0007, 0.3328, 0.0141], ["Si", 0.1673, 0.6667, 0.0562], ["Si", 0.3338, 0.0007, 0.0561], ["Si", 0.1664, 0.1663, 0.0562], ["Si", 0.3327, 0.4998, 0.0562], ["Si", 0.4997, 0.8332, 0.0566], ["Si", 0.4995, 0.3332, 0.0564], ["Si", 0.6672, 0.6658, 0.0561], ["Si", 0.8336, 1.0, 0.0562], ["Si", 0.6666, 0.1665, 0.0565], ["Si", 0.8333, 0.4993, 0.0556], ["Si", 0.9996, 0.8328, 0.0564], ["Si", 0.0002, 0.3332, 0.0562], ["C", 0.1667, 0.5, 0.0703], ["C", 0.3333, 0.8333, 0.0703], ["C", 0.1667, 1.0, 0.0703], ["C", 0.3333, 0.3333, 0.0703], ["C", 0.5, 0.6667, 0.0703], ["C", 0.5, 0.1667, 0.0703], ["C", 0.6667, 0.5, 0.0703], ["C", 0.8333, 0.8333, 0.0703], ["C", 0.6667, 1.0, 0.0703], ["C", 0.8333, 0.3333, 0.0703], ["C", 0.0, 0.6667, 0.0703], ["C", 0.0, 0.1667, 0.0703], ["Si", 0.1667, 0.5, 0.1127], ["Si", 0.3333, 0.8333, 0.1127], ["Si", 0.1667, 1.0, 0.1127], ["Si", 0.3333, 0.3333, 0.1127], ["Si", 0.5, 0.6667, 0.1127], ["Si", 0.5, 0.1667, 0.1127], ["Si", 0.6667, 0.5, 0.1127], ["Si", 0.8333, 0.8333, 0.1127], ["Si", 0.6667, 1.0, 0.1127], ["Si", 0.8333, 0.3333, 0.1127], ["Si", 0.0, 0.6667, 0.1127], ["Si", 0.0, 0.1667, 0.1127], ["C", 0.1667, 0.6667, 0.1268], ["C", 0.3333, 0.0, 0.1268], ["C", 0.1667, 0.1667, 0.1268], ["C", 0.3333, 0.5, 0.1268], ["C", 0.5, 0.8333, 0.1268], ["C", 0.5, 0.3333, 0.1268], ["C", 0.6667, 0.6667, 0.1268], ["C", 0.8333, 0.0, 0.1268], ["C", 0.6667, 0.1667, 0.1268], ["C", 0.8333, 0.5, 0.1268], ["C", 0.0, 0.8333, 0.1268], ["C", 0.0, 0.3333, 0.1268], ["Si", 0.1667, 0.6667, 0.169], ["Si", 0.3333, 0.0, 0.169], ["Si", 0.1667, 0.1667, 0.169], ["Si", 0.3333, 0.5, 0.169], ["Si", 0.5, 0.8333, 0.169], ["Si", 0.5, 0.3333, 0.169], ["Si", 0.6667, 0.6667, 0.169], ["Si", 0.8333, 0.0, 0.169], ["Si", 0.6667, 0.1667, 0.169], ["Si", 0.8333, 0.5, 0.169], ["Si", 0.0, 0.8333, 0.169], ["Si", 0.0, 0.3333, 0.169], ["C", 1.0, 0.5, 0.183], ["C", 0.1667, 0.8333, 0.183], ["C", 0.0, 0.0, 0.183], ["C", 0.1667, 0.3333, 0.183], ["C", 0.3333, 0.6667, 0.183], ["C", 0.3333, 0.1667, 0.183], ["C", 0.5, 0.5, 0.183], ["C", 0.6667, 0.8333, 0.183], ["C", 0.5, 1.0, 0.183], ["C", 0.6667, 0.3333, 0.183], ["C", 0.8333, 0.6667, 0.183], ["C", 0.8333, 0.1667, 0.183], ["Si", 1.0, 0.5, 0.2253], ["Si", 0.1667, 0.8333, 0.2253], ["Si", 0.0, 0.0, 0.2253], ["Si", 0.1667, 0.3333, 0.2253], ["Si", 0.3333, 0.6667, 0.2253], ["Si", 0.3333, 0.1667, 0.2253], ["Si", 0.5, 0.5, 0.2253], ["Si", 0.6667, 0.8333, 0.2253], ["Si", 0.5, 1.0, 0.2253], ["Si", 0.6667, 0.3333, 0.2253], ["Si", 0.8333, 0.6667, 0.2253], ["Si", 0.8333, 0.1667, 0.2253], ["C", 0.1667, 0.6667, 0.2395], ["C", 0.3333, 0.0, 0.2395], ["C", 0.1667, 0.1667, 0.2395], ["C", 0.3333, 0.5, 0.2395], ["C", 0.5, 0.8333, 0.2395], ["C", 0.5, 0.3333, 0.2395], ["C", 0.6667, 0.6667, 0.2395], ["C", 0.8333, 0.0, 0.2395], ["C", 0.6667, 0.1667, 0.2395], ["C", 0.8333, 0.5, 0.2395], ["C", 0.0, 0.8333, 0.2395], ["C", 0.0, 0.3333, 0.2395], ["H", 0.1667, 0.6667, 0.2634], ["H", 0.3333, 0.0, 0.2634], ["H", 0.1667, 0.1667, 0.2634], ["H", 0.3333, 0.5, 0.2634], ["H", 0.5, 0.8333, 0.2634], ["H", 0.5, 0.3333, 0.2634], ["H", 0.6667, 0.6667, 0.2634], ["H", 0.8333, 0.0, 0.2634], ["H", 0.6667, 0.1667, 0.2634], ["H", 0.8333, 0.5, 0.2634], ["H", 0.0, 0.8333, 0.2634], ["H", 0.0, 0.3333, 0.2634], ["Dy", 0.0301, 0.8866, 0.8083], ["O", 0.8181, 0.6571, 0.6514], ["O", 0.563, 0.7257, 0.8476], ["O", 0.339, 0.1563, 0.6483], ["O", 0.9714, 0.4667, 0.8036], ["Dy", 0.8676, 0.9248, 0.6858], ["O", 0.1956, 0.9797, 0.9151], ["O", 0.1602, 0.8358, 0.9643], ["O", 0.4379, 0.3102, 0.9109], ["Ta", 0.8332, 0.3256, 0.6758], ["O", 0.5947, 0.6052, 0.7846], ["O", 0.2964, 0.3183, 0.7619], ["O", 0.9401, 0.1847, 0.7809], ["O", 0.8304, 0.1699, 0.9641], ["Ta", 0.7685, 0.0275, 0.7658], ["O", 0.8549, 0.6702, 0.962], ["O", 0.7778, 0.938, 0.7313], ["O", 0.8109, 0.7504, 0.833], ["O", 0.3367, 0.5008, 0.6994], ["O", 0.3862, 0.0961, 0.8757], ["O", 0.0563, 0.7236, 0.836], ["O", 0.0903, 0.1496, 0.7047], ["O", 0.6688, 0.3361, 0.6489], ["Ta", 0.4618, 0.1354, 0.6764], ["O", 0.4586, 0.1701, 0.7484], ["O", 0.9979, 0.9866, 0.9633], ["O", 0.0024, 0.6658, 0.9147], ["O", 0.9862, 0.4913, 0.6494], ["Ta", 0.0504, 0.5752, 0.764], ["Dy", 0.9271, 0.1078, 0.9309], ["Ta", 0.6572, 0.7561, 0.8092], ["Ta", 0.3334, 0.362, 0.9365], ["O", 0.5109, 0.9982, 0.963], ["Ta", 0.3139, 0.1554, 0.7758], ["O", 0.2154, 0.4384, 0.8195], ["Ta", 0.0194, 0.828, 0.9351], ["O", 0.9638, 0.3642, 0.9099], ["O", 0.1623, 0.3264, 0.6492], ["Dy", 0.0446, 0.7037, 0.6851], ["O", 0.881, 0.42, 0.7456], ["Dy", 0.8319, 0.4486, 0.937], ["O", 0.5039, 0.0233, 0.6489], ["Dy", 0.7819, 0.7083, 0.7461], ["O", 0.6722, 0.2524, 0.8465], ["O", 0.1405, 0.4515, 0.7585], ["Dy", 0.457, 0.129, 0.9279], ["O", 0.6697, 0.1226, 0.7543], ["Dy", 0.3634, 0.9029, 0.7406], ["O", 0.6424, 0.6687, 0.6993], ["Ta", 0.1459, 0.3193, 0.7854], ["Ta", 0.1997, 0.1041, 0.8819], ["O", 0.6844, 0.2593, 0.9054], ["O", 0.1505, 0.7033, 0.731], ["O", 0.839, 0.8838, 0.7848], ["O", 0.4169, 0.1688, 0.8111], ["Dy", 0.1823, 0.5985, 0.9196], ["Ta", 0.6553, 0.5062, 0.6822], ["O", 0.0223, 0.507, 0.9633], ["Ta", 0.4951, 0.2531, 0.848], ["O", 0.1655, 0.3233, 0.963], ["O", 0.4622, 0.8033, 0.7089], ["Dy", 0.8057, 0.5255, 0.8233], ["Ta", 0.5203, 0.8505, 0.9394], ["O", 0.8299, 0.4953, 0.6913], ["O", 0.9335, 0.4607, 0.8572], ["O", 0.2279, 0.5988, 0.8666], ["O", 0.3497, 0.6784, 0.9624], ["O", 0.4797, 0.4868, 0.9637], ["O", 0.3347, 0.1842, 0.9626], ["O", 0.671, 0.927, 0.9114], ["O", 0.6115, 0.8969, 0.7918], ["O", 0.9049, 0.8853, 0.9113], ["O", 0.6429, 0.3139, 0.9637], ["O", 0.4958, 0.3243, 0.6907], ["O", 0.372, 0.8208, 0.9137], ["O", 0.3334, 0.992, 0.7012], ["O", 0.0469, 0.9901, 0.857], ["O", 0.9954, 0.35, 0.6986], ["O", 0.1651, 0.8279, 0.649], ["O", 0.5181, 0.5172, 0.6509], ["Ta", 0.4759, 0.6857, 0.6815], ["O", 0.6642, 0.4778, 0.7306], ["O", 0.3459, 0.6697, 0.6502], ["Ta", 0.8278, 0.28, 0.8772], ["O", 0.1443, 0.1323, 0.7995], ["O", 0.2092, 0.9554, 0.77], ["O", 0.9327, 0.6718, 0.7776], ["Dy", 0.7922, 0.8883, 0.8725], ["Ta", 0.1576, 0.3294, 0.6905], ["O", 0.2161, 0.6893, 0.7936], ["O", 0.6607, 0.2061, 0.6985], ["O", 0.6512, 0.8277, 0.6528], ["Ta", 0.6738, 0.3194, 0.7495], ["O", 0.6542, 0.8224, 0.965], ["O", 0.1493, 0.2069, 0.9097], ["O", 0.8581, 0.1214, 0.873], ["O", 0.309, 0.2703, 0.8562], ["O", 0.9991, 0.0008, 0.6487], ["Dy", 0.3747, 0.5074, 0.8601], ["O", 0.9349, 0.7944, 0.7095], ["Ta", 0.1244, 0.5957, 0.8312], ["O", 0.8281, 0.1823, 0.649], ["O", 0.3387, 0.507, 0.9107], ["O", 0.5846, 0.456, 0.8481], ["O", 0.6732, 0.3737, 0.7874]]}, "definitions": "The barrier for holes is the channel's valence edge less the insulator's, and that for electrons is the insulator's conduction edge less the channel's. By our own rule, the glass's valence edge passes over one filled level for every 20 anions, which in oxides usually puts it 0.2 to 0.7 eV under the highest, and with nitrogen can put it further. Its conduction edge passes over up to as many empty levels that are spread over fewer than ten atoms.", "run_times": ["r²SCAN and HSE06 on the channel's crystal in our DFT code (8 atoms): 8 s on 16 vCPUs (Intel Xeon).", "melt, quench and vibrations of the glass with PET-MAD, 6 runs (93 atoms): 1,343 to 2,155 s each on 4 vCPUs (AMD EPYC).", "r²SCAN relaxation of the glass in our DFT code, 6 runs (93 atoms): 147 to 464 s each on 16 vCPUs (AMD EPYC, Intel Xeon).", "levels of the glass in our DFT code, once with HSE06 and twice with dielectric-dependent PBE0, 6 runs (93 atoms): 203 to 456 s each on 16 vCPUs (AMD EPYC, Intel Xeon).", "melt and quench of the insulator on the channel with PET-MAD, 10 runs (273 atoms): 717 to 4,980 s each on 16 vCPUs (AMD EPYC, Intel Xeon).", "r²SCAN relaxation of the stack in our DFT code, 10 runs (369 atoms): 202 to 320 s each on 16 vCPUs (AMD EPYC)."]}